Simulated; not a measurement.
{"material": "amorphous SiO₂/largely crystalline HfO₂ with an oxide layer of In, at 10.9×10¹⁴ cations/cm²", "family": "thinner and thicker dipole layers between amorphous silica and largely crystalline hafnia", "design": {"dopant": "In", "codopant": null, "share": 50, "cations": 12}, "added_cations_1e14_per_cm2": {"In": 10.88}, "method": "Learned potentials made this structure. NEP89 quenched the two films, and PET-MAD relaxed them, and then, with every mass set to 25 u, melted the middle of the stack at 5000 K, held it at 3200 K for 4.5 ps, cooled it to 1400 K in 9 ps and then to 100 K, and relaxed it. r²SCAN at 500 eV (PAW, Γ point, dipole correction) then relaxed it for up to 12 steps, towards 0.12 eV/Å. Atoms tagged 0 stayed where the potentials put them, and those tagged 2 moved as one body. The undoped stacks' and crystalline oxides' values were calculated beforehand in the DFT code, with the same PAW files. A threshold shift is the vacuum step of a blank, which is the same stack with a layer of HfO₂, less this stack's. The blank's layer has as many cations as this one. What HSE06 adds to the blank is taken from a blank with eight. No cell was tested for whether bonds still join the silica to the hafnia.", "check_against_measurements": "At this dose the method failed its check. With La, Al and Y, mean shifts from the blank were 0.37 V off, where predicting no shift gives 0.29, though the three came out in the measured order. From the stack with no layer, which wasn't the check's zero, they were 0.20 V off. The measured values were interpolated or scaled from other doses, and the other elements and quantities are unchecked at this one. No measured shift was compared for In.", "limits": "There is no silicon channel, gate metal or fixed charge, and the layer was put at the interface by hand. The potentials have no explicit long-range electrostatics. PET-MAD's energies favour large dipoles more than r²SCAN's do, so it probably exaggerates differences between layers. The slab's free faces can set its gap. The melt's height is fixed by an assumed volume for each oxide, which the added thickness mostly repeats.", "note": "This is one small glass. Its step scatters from glass to glass by 0.6 to 1.2 V, depending on the layer, so only the mean of many is a prediction. A state's shares are as the DFT code divides it among the atoms, and another division would give other shares.", "zero_of_the_shifts": "The blank only adds HfO₂ to HfO₂, which should shift nothing, yet its vacuum step lies 0.41 ± 0.05 V from that of the stack with no layer, for an unknown cause. So the zero of these shifts is unsure by about that much, and those from the blank were mostly more negative than the measured ones. This layer's mean shift is negative from the blank and positive from the stack with no layer, so the calculation doesn't show which way it moves a threshold.", "threshold_shift_of_all_cells_V": {"mean": -0.212, "standard_error": 0.07, "cells": 126, "mean_from_the_stack_with_no_layer": 0.197}, "r2SCAN": {"vacuum_step_hafnia_less_silica_eV": -1.536, "slab_gap_eV": 2.592, "highest_filled_state_shares": {"Si": 0.0, "O": 0.95, "Hf": 0.01, "In": 0.03}, "lowest_empty_state_shares": {"Si": 0.03, "O": 0.55, "Hf": 0.02, "In": 0.4}, "threshold_shift_V": -0.286, "largest_force_left_eV_per_angstrom": 0.859, "dopants": {"In": {"effective_coordination_number": 4.74, "oxygen_bond_angstrom": 2.134, "share_of_its_oxygens_on_Si": 0.33, "share_of_its_oxygens_on_Hf": 0.48}}, "Si_O_Si_bridges": 43, "oxygens_on_one_Si": 10, "O_O_bonds": 0}, "structure_from_the_learned_potentials": {"cell_angstrom": [10.5, 10.5, 30.0], "elements": "Si Si Si O O O O O Si O O O O O O O O O Si O Si O O O Si O O O O O Si O Si O O Si Si O Si Si Si O O O Si O O O Si O O Si O Si Si O O O O O O O O Si O O O Si Si O Si Si Hf O O Hf Hf O Hf O O O O O O Hf O Hf O Hf Hf O O Hf Hf O O O O Hf O O Hf O O O O Hf Hf Hf O Hf O O O O O Hf O O O O O Hf O Hf Hf O Hf O O O Hf O Hf O O O O O Hf O O O O In O O O In O O O O In O O In In O In In O In O O In In In O In O O O", "tags": "101000110010010110110100101010110101100011110110011011010001100101011000122122212221121222221212122211121121112211112121112121221111222221211121111111111111111111111111111111", "positions_angstrom": [[4.856, 8.28, 11.147], [5.356, 6.507, 5.77], [5.548, 1.538, 9.112], [4.18, 5.397, 5.609], [1.628, 4.806, 5.537], [1.114, 8.47, 7.704], [4.602, 2.116, 10.318], [6.618, 5.035, 11.137], [8.049, 5.33, 5.981], [6.78, 2.412, 8.434], [2.476, 2.157, 12.22], [6.089, 2.103, 5.918], [2.906, 4.525, 7.833], [0.091, 3.43, 17.484], [0.042, 10.028, 5.905], [8.437, 3.229, 11.381], [4.752, 6.776, 11.8], [6.75, 5.894, 5.176], [3.0, 5.584, 9.073], [1.066, 4.256, 13.15], [1.043, 8.726, 6.111], [5.503, 8.042, 9.671], [2.514, 9.02, 5.552], [9.442, 9.755, 8.238], [1.024, 1.614, 9.356], [4.476, 9.098, 7.456], [3.363, 8.872, 10.946], [7.927, 3.803, 6.49], [3.057, 7.711, 17.286], [8.487, 1.21, 6.687], [8.197, 4.728, 10.886], [2.02, 0.396, 9.81], [0.017, 8.71, 8.861], [9.132, 5.754, 11.727], [3.513, 2.834, 5.896], [3.284, 2.844, 10.962], [9.207, 1.83, 11.527], [0.571, 7.324, 5.451], [4.574, 1.642, 6.269], [4.758, 7.742, 8.29], [1.181, 2.672, 13.127], [10.142, 1.588, 10.22], [6.351, 0.266, 9.727], [1.64, 10.069, 12.448], [0.358, 5.767, 5.89], [2.041, 2.865, 9.807], [0.719, 8.864, 10.32], [5.62, 6.753, 7.352], [9.351, 6.058, 8.416], [1.868, 5.676, 10.225], [8.77, 4.884, 9.374], [4.083, 9.208, 5.875], [4.514, 5.22, 9.604], [3.078, 6.428, 16.232], [9.804, 0.37, 7.109], [9.686, 7.368, 9.223], [4.896, 7.964, 5.15], [0.142, 5.61, 7.511], [4.504, 1.344, 7.874], [8.006, 0.751, 11.756], [3.991, 4.143, 11.732], [0.369, 1.413, 7.814], [4.37, 0.25, 5.451], [5.013, 5.291, 11.13], [9.456, 5.36, 5.155], [4.648, 6.532, 15.728], [3.315, 7.041, 8.456], [1.971, 9.704, 10.931], [7.089, 10.085, 11.021], [8.207, 6.273, 7.302], [3.06, 4.377, 6.21], [7.349, 2.369, 6.898], [6.508, 7.609, 19.34], [9.968, 5.202, 24.793], [6.471, 8.009, 24.849], [8.248, 10.217, 20.733], [1.221, 9.16, 24.418], [9.97, 10.452, 24.794], [8.218, 3.909, 24.422], [4.806, 0.995, 19.144], [1.22, 7.69, 23.027], [1.218, 5.166, 22.835], [2.968, 5.202, 24.789], [9.774, 0.768, 17.452], [9.978, 9.038, 20.817], [2.97, 1.326, 23.319], [9.73, 6.724, 16.855], [8.222, 9.159, 24.422], [6.466, 2.759, 24.85], [6.469, 1.323, 23.324], [1.219, 3.91, 24.417], [8.217, 2.438, 23.036], [4.524, 3.452, 19.766], [2.97, 6.576, 23.319], [8.317, 4.949, 20.684], [4.728, 10.415, 22.836], [6.518, 9.031, 20.813], [2.97, 8.012, 24.844], [4.725, 5.166, 22.837], [4.72, 3.91, 24.42], [1.991, 3.72, 19.78], [3.028, 6.156, 21.127], [1.142, 10.156, 20.726], [8.22, 7.689, 23.033], [8.203, 6.257, 19.1], [10.011, 3.795, 20.561], [8.219, 5.163, 22.839], [2.992, 7.591, 19.372], [8.158, 10.068, 17.234], [3.024, 2.136, 19.416], [4.722, 7.69, 23.031], [9.967, 1.324, 23.322], [4.738, 8.863, 18.987], [6.616, 3.855, 20.924], [8.291, 8.955, 18.934], [6.533, 6.376, 21.143], [8.219, 10.414, 22.84], [6.38, 2.444, 19.446], [6.469, 5.2, 24.796], [9.87, 1.083, 21.105], [4.812, 6.36, 19.189], [2.946, 9.015, 20.841], [1.218, 10.415, 22.835], [9.81, 2.229, 19.108], [9.973, 8.011, 24.845], [4.777, 10.172, 20.67], [4.723, 9.16, 24.42], [1.217, 2.439, 23.028], [1.101, 5.13, 20.738], [1.54, 2.053, 14.626], [6.426, 1.066, 21.192], [9.895, 6.292, 21.212], [6.471, 6.573, 23.323], [4.72, 2.44, 23.03], [9.969, 6.575, 23.321], [6.47, 10.45, 24.798], [2.971, 10.452, 24.788], [8.003, 1.051, 19.164], [2.968, 2.762, 24.843], [1.286, 9.041, 18.86], [4.891, 5.107, 20.761], [3.013, 1.066, 21.155], [9.97, 2.761, 24.847], [1.137, 1.142, 19.304], [8.172, 3.579, 18.918], [7.722, 7.133, 15.674], [5.81, 9.398, 11.867], [5.901, 2.936, 17.524], [0.059, 7.471, 13.165], [5.34, 4.572, 16.278], [1.93, 6.564, 15.145], [10.272, 1.932, 12.752], [7.369, 5.106, 16.124], [6.623, 7.924, 17.274], [4.81, 1.485, 16.433], [1.224, 9.59, 15.588], [2.744, 1.641, 17.369], [2.39, 0.072, 14.212], [9.002, 4.812, 17.35], [4.002, 10.271, 15.453], [9.988, 7.608, 19.108], [2.039, 3.35, 16.239], [7.241, 7.374, 13.771], [0.267, 7.788, 15.245], [6.331, 0.077, 16.705], [8.122, 8.881, 10.809], [8.617, 7.715, 12.381], [4.859, 8.794, 16.662], [0.78, 5.89, 11.971], [1.236, 6.47, 19.243], [1.232, 0.046, 17.365], [3.008, 4.995, 17.03], [4.128, 3.132, 15.366], [8.913, 8.974, 15.802]]}, "structure_after_r2SCAN": {"cell_angstrom": [10.5, 10.5, 30.0], "elements": "Si Si Si O O O O O Si O O O O O O O O O Si O Si O O O Si O O O O O Si O Si O O Si Si O Si Si Si O O O Si O O O Si O O Si O Si Si O O O O O O O O Si O O O Si Si O Si Si Hf O O Hf Hf O Hf O O O O O O Hf O Hf O Hf Hf O O Hf Hf O O O O Hf O O Hf O O O O Hf Hf Hf O Hf O O O O O Hf O O O O O Hf O Hf Hf O Hf O O O Hf O Hf O O O O O Hf O O O O In O O O In O O O O In O O In In O In In O In O O In In In O In O O O", "tags": "101000110010010110110100101010110101100011110110011011010001100101011000122122212221121222221212122211121121112211112121112121221111222221211121111111111111111111111111111111", "positions_angstrom": [[4.9, 8.269, 11.1], [5.356, 6.507, 5.77], [5.563, 1.53, 9.092], [4.18, 5.397, 5.609], [1.628, 4.806, 5.537], [1.114, 8.47, 7.704], [4.653, 2.13, 10.305], [6.64, 4.969, 11.183], [8.049, 5.33, 5.981], [6.78, 2.412, 8.434], [2.572, 2.069, 12.131], [6.089, 2.103, 5.918], [2.906, 4.525, 7.833], [1.0, 3.487, 17.087], [0.042, 10.028, 5.905], [8.564, 3.245, 11.438], [4.817, 6.779, 11.783], [6.75, 5.894, 5.176], [3.04, 5.574, 9.055], [1.156, 4.137, 13.121], [1.043, 8.726, 6.111], [5.559, 8.022, 9.643], [2.514, 9.02, 5.552], [9.442, 9.755, 8.238], [1.054, 1.598, 9.33], [4.476, 9.098, 7.456], [3.406, 8.842, 10.856], [7.927, 3.803, 6.49], [4.043, 7.774, 16.646], [8.487, 1.21, 6.687], [8.236, 4.731, 10.935], [2.053, 0.358, 9.718], [0.017, 8.71, 8.861], [9.15, 5.772, 11.794], [3.513, 2.834, 5.896], [3.325, 2.85, 10.899], [9.277, 1.811, 11.555], [0.571, 7.324, 5.451], [4.574, 1.642, 6.269], [4.758, 7.742, 8.29], [1.29, 2.549, 13.109], [10.208, 1.571, 10.248], [6.358, 0.267, 9.72], [1.755, 10.069, 12.377], [0.358, 5.767, 5.89], [2.071, 2.848, 9.777], [0.707, 8.871, 10.324], [5.62, 6.753, 7.352], [9.351, 6.058, 8.416], [1.906, 5.623, 10.196], [8.784, 4.908, 9.415], [4.083, 9.208, 5.875], [4.564, 5.226, 9.587], [3.909, 6.459, 15.651], [9.804, 0.37, 7.109], [9.697, 7.362, 9.23], [4.896, 7.964, 5.15], [0.142, 5.61, 7.511], [4.504, 1.344, 7.874], [8.044, 0.756, 11.753], [3.979, 4.156, 11.702], [0.369, 1.413, 7.814], [4.37, 0.25, 5.451], [5.043, 5.283, 11.122], [9.456, 5.36, 5.155], [5.42, 6.469, 14.981], [3.315, 7.041, 8.456], [2.014, 9.68, 10.854], [7.111, 10.101, 11.004], [8.207, 6.273, 7.302], [3.06, 4.377, 6.21], [7.349, 2.369, 6.898], [7.248, 7.646, 18.792], [10.766, 5.244, 24.247], [7.269, 8.051, 24.302], [9.03, 10.228, 20.202], [2.02, 9.202, 23.871], [10.768, 10.494, 24.248], [9.017, 3.951, 23.876], [5.633, 0.992, 18.614], [2.018, 7.732, 22.481], [2.016, 5.208, 22.289], [3.767, 5.244, 24.242], [10.588, 0.893, 16.945], [10.779, 9.087, 20.274], [3.768, 1.368, 22.772], [10.576, 6.645, 16.364], [9.02, 9.201, 23.875], [7.265, 2.801, 24.303], [7.267, 1.365, 22.778], [2.017, 3.952, 23.87], [9.015, 2.48, 22.489], [5.375, 3.493, 19.095], [3.769, 6.618, 22.772], [9.1, 4.991, 20.141], [5.526, 10.457, 22.29], [7.358, 9.061, 20.323], [3.769, 8.054, 24.298], [5.523, 5.208, 22.291], [5.518, 3.952, 23.873], [2.908, 3.719, 19.485], [3.836, 6.236, 20.578], [1.972, 10.162, 20.187], [9.018, 7.731, 22.486], [8.99, 6.255, 18.544], [10.825, 3.876, 20.016], [9.017, 5.205, 22.292], [3.833, 7.65, 18.743], [8.955, 10.21, 16.777], [3.874, 2.149, 18.908], [5.52, 7.732, 22.484], [10.766, 1.366, 22.775], [5.551, 8.841, 18.62], [7.404, 3.889, 20.364], [9.067, 8.96, 18.386], [7.296, 6.399, 20.591], [9.017, 10.456, 22.293], [7.188, 2.466, 18.893], [7.267, 5.242, 24.25], [10.649, 1.147, 20.558], [5.601, 6.332, 18.61], [3.701, 9.04, 20.288], [2.016, 10.457, 22.288], [10.628, 2.238, 18.668], [10.771, 8.053, 24.298], [5.586, 10.182, 20.159], [5.522, 9.202, 23.873], [2.016, 2.481, 22.481], [1.929, 5.204, 20.19], [1.919, 1.964, 14.508], [7.242, 1.114, 20.649], [10.687, 6.361, 20.654], [7.269, 6.615, 22.776], [5.518, 2.482, 22.483], [10.767, 6.617, 22.774], [7.268, 10.492, 24.251], [3.769, 10.494, 24.241], [8.787, 1.033, 18.61], [3.766, 2.804, 24.296], [2.07, 9.063, 18.291], [5.66, 5.125, 20.192], [3.836, 1.079, 20.626], [10.768, 2.803, 24.3], [1.969, 1.181, 18.797], [8.987, 3.561, 18.396], [8.689, 7.134, 15.397], [5.823, 9.406, 11.838], [6.785, 2.881, 16.901], [0.286, 7.434, 13.002], [6.144, 4.545, 15.722], [2.695, 6.558, 14.614], [10.352, 1.842, 12.789], [8.198, 5.096, 15.592], [7.298, 7.869, 16.758], [5.614, 1.433, 15.89], [2.236, 9.554, 15.187], [3.6, 1.666, 16.867], [3.108, 0.217, 13.715], [9.836, 4.728, 16.826], [4.895, 10.347, 14.624], [10.777, 7.612, 18.608], [2.834, 3.41, 15.813], [7.634, 8.045, 13.861], [1.124, 7.872, 14.895], [7.14, 0.016, 16.034], [8.138, 8.911, 10.711], [8.866, 7.841, 12.24], [5.884, 8.655, 15.426], [0.882, 5.776, 11.95], [2.058, 6.484, 18.649], [2.023, 0.147, 16.849], [3.882, 5.057, 16.506], [4.855, 3.111, 14.849], [9.875, 9.018, 15.539]]}, "run_times": ["melt and quench of 2 cells with the learned potential PET-MAD, 64 runs (174 atoms): 3,226 to 5,689 s each on 4 vCPUs (AMD EPYC, Intel Xeon).", "r²SCAN relaxation, 127 runs (174 atoms): 132 to 1,174 s each on 16 vCPUs (AMD EPYC, Intel Xeon).", "HSE06 single point, 4 runs (174 atoms): 539 to 1,012 s each on 16 vCPUs (AMD EPYC, Intel Xeon)."]}